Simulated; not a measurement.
{"property": "formation energy and charge levels of a defect in a 2D semiconductor or insulator", "host": "monolayer MoS₂ (2H)", "formula": "MoS2", "defect": "an interstitial of Re inside the layer", "symbol": "Re_i", "series": ["Interstitials in monolayer MoS₂, with what is put in changing", "Monolayers with Re as an interstitial, with the host changing"], "method": "Plane-wave PAW DFT in our DFT code, on a free-standing monolayer that repeats only in its plane, with no symmetry and no vibrations. r²SCAN+rVV10 made 90 rough relaxations in a cell of 48 sites at one k-point, from different sites, remade bonds, random moves and net spins, and from the lowest neutral shapes among 120 relaxations in the learned potential PET-MAD and in another. r²SCAN+rVV10 relaxed the lowest few at each charge in the main cell of 108 sites at Γ, and HSE06, which has no dispersion here, relaxed the lowest few of those, and each charge's shape at the next. r²SCAN+rVV10 also tried HSE06's lowest. rev-vdW-DF2 relaxed only r²SCAN+rVV10's lowest, or failing that HSE06's. Each of these three functionals has its own lattice, which is held. Forces were brought under 0.025 eV/Å. The charges from −2 to +2 were tried. The screened hybrid is a single point on HSE06's structure. It is r²SCAN with a share of exact exchange that follows the sheet's calculated screening, from 6% at short range to 100% at long range. Spin–orbit coupling is only in the values that name it, which are single points with any moment along the normal. Each listed charge's lowest state in the main cell was tested by our DFT code's search for lower electronic states. A charged cell is corrected to a lone defect by our own form of the dielectric-slab correction (after Komsa and others, Phys. Rev. X 4, 031044), with r²SCAN+rVV10's static polarisabilities and the far atoms' potentials. VASP 6.6.1 repeated r²SCAN+rVV10's structures as single points.", "lab_check_and_known_error": "This kind missed its lab check for levels, sites and ionisation energies, and passed it for the type of doping. The levels were measured by tunnelling in Mo and W dichalcogenides on substrates, while these sheets are free, and are themselves uncertain by 0.1 to 0.35 eV. With spin–orbit shifts added, HSE06's one-electron levels missed 21 measured depths by 0.30 eV on average (14% of the gap, against a mark of 10%), mostly by being shallower, and ordered 87% of clearly different pairs rightly. Its charge transition levels missed 12 by 0.29 eV (15%), the screened hybrid's by 0.27 (14%), and both ordered only 55% rightly. HSE06 had the measured type of doping in 24 of 26 cases, and the site, shape or spin in 10 of 14, some of them measured on thicker crystals, and two hosts' ionisation energies missed by 3% on average. Before doubtful measurements were set aside those were 25 of 29, 10 of 15 and, for three hosts, 6%. No formation energy was checked against a measurement. In r²SCAN+rVV10, and mostly in Mo and W dichalcogenides, a cell about twice as large moved formation energies and levels by 0.02 eV on average (under 1% of the mean energy or gap), though a shallow carrier's can move by 0.2. In that functional VASP repeated 49 formation energies to 0.02 eV on average (0.7% of their mean size), and 99 levels to under 0.01 eV (0.3% of the gap). In 59 cases from across this kind, a search with three times the starts found an HSE06 state that was over 0.1 eV lower (4% of a typical gap) at 10 of 195 charges, by up to 0.85 eV, though at none in a Mo or W dichalcogenide.", "definitions": "A defect counts as named while its guests stay near their sites and no other atom leaves its own by most of a bond. Other defects of the same atoms, such as swaps, weren't searched in full. Charge transition levels are thermodynamic, between the lowest shapes and spins found at each charge, and include the weakly screened energy of charging a sheet in vacuum. Of the band gaps, only the screened hybrid's and G₀W₀'s have that energy too, so a level just beyond another method's edge (a negative depth) can be inside a free sheet's gap. The screened hybrid's depths can be a few tenths of an eV too large, as its gap is mostly wider than G₀W₀'s and lacks spin–orbit coupling. A substrate or a dielectric would narrow the gap, and make donors and acceptors shallower. A carrier spreads over the cell if its mean weight on the outer half of the atoms is over 60% of that on all. A charge that is only such a carrier isn't counted, and a method that doesn't hold a charge has no value for its levels. A defect that is positive at mid-gap acts as a donor, and one that is negative as an acceptor, while a neutral one may still be a deep trap. There two charges are given where a level lies within 0.1 eV, and a neutral defect's spread carrier counts as given up. The screening length is 2π times the in-plane polarisability. One-electron levels are Kohn–Sham eigenvalues above that method's valence band, aligned by the far atoms with no charge correction. They're among the ten bands on either side of the last filled one, less those that spread over the cell. Without spin or spin–orbit coupling each holds two electrons. HSE06's solid reservoirs have r²SCAN+rVV10's cells, which are scaled to its own minimum unless they hold layers, chains or molecules. In a limit that is rich in one of the host's elements, the monolayer sets the other's, and no further compound is considered. A method in which the monolayer is unstable against its elements has no such limits. Heights count from the bent sheet, and nearest atoms are in Å from the defect's middle, with z along the normal. Moments are Hirshfeld's. A small v is a vacancy.", "notes": ["HSE06 suits metals poorly, so its formation energies that rest on metallic Re are less sure, though the levels don't rest on that. In HSE06, r²SCAN+rVV10 and rev-vdW-DF2 that metal has a cohesion of about 6.8, 8.0 and 8.1 eV an atom.", "In HSE06 and r²SCAN+rVV10 neutral Re_i is metastable, since the same atoms are lower as another defect, which is described at the end. No barrier between them was calculated, and no other neutral value is of that form.", "In HSE06 the level to the charge +2 lies well inside the valence band, and isn't listed.", "At the charge -2, HSE06 didn't hold a further electron at the defect."], "host_values": {"lattice_constants_Å": {"HSE06": [3.15], "r²SCAN+rVV10": [3.172], "rev-vdW-DF2": [3.17]}, "bonds_in_HSE06_Å": {"Mo–S": [2.39]}, "band_gap_eV": {"HSE06": 2.22, "screened hybrid": 2.75, "r²SCAN+rVV10": 1.77, "rev-vdW-DF2": 1.73, "r²SCAN+rVV10 with spin–orbit coupling": 1.73, "G₀W₀ from r²SCAN, on HSE06's structure": 2.49}, "valence_band_from_the_vacuum_eV": {"HSE06": -6.38, "screened hybrid": -6.66, "r²SCAN+rVV10": -6.16, "rev-vdW-DF2": -6.16, "r²SCAN+rVV10 with spin–orbit coupling": -6.12}, "static_screening_length_in_r²SCAN+rVV10_Å": 42.2, "formation_energy_eV_per_formula_unit": {"HSE06": -2.92, "r²SCAN+rVV10": -2.78, "rev-vdW-DF2": -2.68}}, "formation_energy_when_neutral_eV": {"caution": "Some of these results are doubtful; see the notes after them.", "from hcp Re": {"HSE06": 5.32, "r²SCAN+rVV10": 5.25, "rev-vdW-DF2": 5.25, "r²SCAN+rVV10 in VASP": 5.27}, "notes_on_the_results": {"caution": ["At the charge 0 the same atoms were 0.7 eV lower as another defect, in HSE06, which isn't counted."]}}, "energy_released_as_the_free_neutral_atom_joins_the_sheet_eV": {"HSE06": 1.52, "r²SCAN+rVV10": 2.71, "rev-vdW-DF2": 2.83}, "charge_with_the_Fermi_level_at_mid_gap": {"HSE06": "0", "screened hybrid": "0", "r²SCAN+rVV10": "0", "rev-vdW-DF2": "0"}, "charges_stable_within_the_gap": {"HSE06": [1, 0, -1], "screened hybrid": [1, 0, -1]}, "charge_transition_levels": [{"transition": "(+1/0)", "caution": "Some of these results are doubtful; see the notes after them.", "from_the_vacuum_eV": {"HSE06": -5.51, "screened hybrid": -5.49, "r²SCAN+rVV10": -5.49, "rev-vdW-DF2": -5.47, "r²SCAN+rVV10 with spin–orbit coupling": -5.48, "r²SCAN+rVV10 in VASP": -5.5}, "above_the_valence_band_eV": {"HSE06": 0.86, "screened hybrid": 1.17, "r²SCAN+rVV10": 0.67, "rev-vdW-DF2": 0.69, "r²SCAN+rVV10 with spin–orbit coupling": 0.64}, "below_the_conduction_band_eV": {"HSE06": 1.36, "screened hybrid": 1.58, "r²SCAN+rVV10": 1.09, "rev-vdW-DF2": 1.04, "r²SCAN+rVV10 with spin–orbit coupling": 1.09}, "notes_on_the_results": {"caution": ["At the charge 0 the same atoms were 0.7 eV lower as another defect, in HSE06, which isn't counted."]}}, {"transition": "(0/-1)", "caution": "Some of these results are doubtful; see the notes after them.", "from_the_vacuum_eV": {"HSE06": -4.4, "screened hybrid": -4.43, "r²SCAN+rVV10": -4.44, "rev-vdW-DF2": -4.42, "r²SCAN+rVV10 with spin–orbit coupling": -4.44, "r²SCAN+rVV10 in VASP": -4.46}, "above_the_valence_band_eV": {"HSE06": 1.98, "screened hybrid": 2.23, "r²SCAN+rVV10": 1.72, "rev-vdW-DF2": 1.74, "r²SCAN+rVV10 with spin–orbit coupling": 1.69}, "below_the_conduction_band_eV": {"HSE06": 0.25, "screened hybrid": 0.52, "r²SCAN+rVV10": 0.05, "rev-vdW-DF2": -0.02, "r²SCAN+rVV10 with spin–orbit coupling": 0.04}, "notes_on_the_results": {"caution": ["At the charge 0 the same atoms were 0.7 eV lower as another defect, in HSE06, which isn't counted."]}}], "agreement_of_the_methods": "HSE06, r²SCAN+rVV10 and rev-vdW-DF2 agree on the sign of the formation energy from the elements, and span 0.07 eV, or 1% of the largest. HSE06, screened hybrid, r²SCAN+rVV10 and rev-vdW-DF2 agree on its charge at mid-gap. From the vacuum, the 4 functionals' (+1/0) levels span 0.04 eV, or 2% of HSE06's gap. From the vacuum, the 4 functionals' (0/-1) levels span 0.04 eV, or 2% of HSE06's gap.", "states": [{"charge": 1, "method": "HSE06", "net_spin_μB": 0, "structure": "One Mo lies 1.20 Å along the normal from a site of Mo, with 1 Re at 2.19 Å, 3 S at 2.26 Å and 6 Mo at 3.42 Å. From it, that site's other neighbours are 3 S at 3.61 Å. One Re lies 0.99 Å along the normal from a site of Mo, with 7 Mo at 2.19 and 3.36 (×6) Å and 3 S at 2.24 Å.", "Bader_charges_e": ["Mo +1.18", "Re +0.75"], "one_electron_levels_in_the_gap_eV": {"HSE06": ["0.29: filled, 58% on Mo, 38% on S", "1.53 (×2): empty, 50% on Mo, 28% on S, 22% on Re"], "r²SCAN+rVV10 with spin–orbit coupling": ["0.24 (×2): filled", "0.97 (×2): empty", "1.05 (×2): empty"]}, "charge_correction_eV": 0.8, "nearest_atoms": ["Mo 0.00 0.00 -1.23", "Re 0.00 0.00 0.97", "S 1.83 -1.06 1.69", "S -1.83 -1.06 1.70", "S 0.00 2.11 1.71", "S 0.00 2.19 -1.80", "S 1.89 -1.09 -1.81", "S -1.90 -1.09 -1.81", "Mo -3.21 -0.01 -0.03", "Mo -1.62 -2.77 -0.03", "Mo 1.61 -2.77 -0.04", "Mo 3.21 -0.02 -0.03", "Mo 1.59 2.78 -0.02", "Mo -1.59 2.78 -0.02", "S 3.17 1.84 -1.54", "S -3.18 1.84 -1.54", "S 0.00 -3.67 -1.55", "S 3.17 1.82 1.51", "S 0.00 -3.66 1.50", "S -3.17 1.83 1.51"]}, {"charge": 0, "method": "HSE06", "net_spin_μB": 1, "structure": "One Mo lies 1.20 Å along the normal and 0.05 Å sideways from a site of Mo, with 1 Re at 2.23 Å, 3 S at 2.27 Å and 6 Mo at 3.38, 3.40, 3.42, 3.45, 3.47 and 3.49 Å. From it, that site's other neighbours are 3 S at 3.59, 3.61 and 3.64 Å. One Re lies 1.03 Å along the normal and 0.06 Å sideways from a site of Mo, with 3 S at 2.23 Å and 7 Mo at 2.23, 3.31, 3.33, 3.36, 3.40, 3.42 and 3.44 Å.", "largest_moments_μB": ["Mo 0.52", "Re 0.21"], "Bader_charges_e": ["Mo +1.12", "Re +0.70"], "one_electron_levels_in_the_gap_eV": {"HSE06": ["0.18: up, filled, 64% on Mo, 27% on S, 9% on Re", "0.54: up, filled, 59% on Mo, 37% on S", "0.92: up, filled, 47% on Mo, 29% on S, 24% on Re", "1.91: up, empty, 50% on Mo, 28% on S, 22% on Re", "0.21: down, filled, 61% on Mo, 27% on S, 11% on Re", "0.29: down, filled, 59% on Mo, 27% on S, 14% on Re", "0.54: down, filled, 58% on Mo, 38% on S", "2.10: down, empty, 51% on Mo, 29% on S, 20% on Re"], "r²SCAN+rVV10 with spin–orbit coupling": ["0.03: filled", "0.15 (×2): filled", "0.25: filled", "0.48 (×2): filled", "1.00: filled", "1.34: empty", "1.51: empty", "1.67: empty"]}, "nearest_atoms": ["Mo -0.01 -0.01 -1.24", "Re -0.02 -0.02 0.99", "S -1.85 -1.05 1.72", "S 1.86 -1.02 1.68", "S 0.03 2.12 1.66", "S 0.03 2.19 -1.77", "S -1.91 -1.09 -1.84", "S 1.92 -1.06 -1.79", "Mo -3.19 0.00 -0.03", "Mo -1.61 -2.74 -0.03", "Mo 1.66 -2.74 -0.03", "Mo -1.57 2.83 -0.03", "Mo 3.24 0.02 -0.04", "Mo 1.63 2.82 -0.04", "S 0.03 -3.62 -1.55", "S 0.02 -3.61 1.50", "S -3.14 1.86 -1.55", "S -3.13 1.85 1.50"]}, {"charge": -1, "method": "HSE06", "net_spin_μB": 2, "structure": "One Mo lies 1.20 Å along the normal from a site of Mo, with 3 S at 2.27 Å, 1 Re at 2.28 Å and 6 Mo at 3.44 Å. From it, that site's other neighbours are 3 S at 3.62 Å. One Re lies 1.08 Å along the normal from a site of Mo, with 3 S at 2.23 Å and 7 Mo at 2.28 and 3.40 (×6) Å.", "largest_moments_μB": ["Mo 0.96", "Re 0.48", "Mo 0.05", "Mo 0.05", "Mo 0.05", "Mo 0.05", "Mo 0.05"], "Bader_charges_e": ["Mo +1.05", "Re +0.64"], "one_electron_levels_in_the_gap_eV": {"HSE06": ["0.28 (×2): up, filled, 62% on Mo, 29% on S, 10% on Re", "0.76: up, filled, 60% on Mo, 37% on S", "1.31 (×2): up, filled, 48% on Mo, 29% on S, 24% on Re", "0.63 (×2): down, filled, 53% on Mo, 27% on S, 20% on Re", "0.76: down, filled, 59% on Mo, 37% on S"], "r²SCAN+rVV10 with spin–orbit coupling": ["0.22: filled", "0.30: filled", "0.53: filled", "0.57: filled", "0.69 (×2): filled", "1.28: filled", "1.33: filled"]}, "charge_correction_eV": 0.74, "nearest_atoms": ["Mo 0.00 0.00 -1.23", "Re 0.00 0.00 1.05", "S 0.00 2.13 1.70", "S 1.84 -1.07 1.70", "S -1.84 -1.06 1.70", "S 0.00 2.20 -1.79", "S 1.91 -1.10 -1.79", "S -1.91 -1.10 -1.79", "Mo -1.59 2.81 -0.03", "Mo 1.64 -2.78 -0.03", "Mo 3.22 -0.03 -0.03", "Mo 1.59 2.81 -0.03", "Mo -3.23 -0.03 -0.03", "Mo -1.64 -2.78 -0.03", "S 3.16 1.82 -1.55", "S 0.00 -3.65 -1.55", "S -3.16 1.82 -1.55", "S 3.15 1.82 1.50", "S -3.15 1.82 1.50", "S 0.00 -3.64 1.50"], "next_states_found": [{"higher_by_eV": {"HSE06": 0.17}, "net_spin_μB": 0, "structure": "One Mo lies 1.18 Å along the normal from a site of Mo, with 3 S at 2.26 Å, 1 Re at 2.27 Å and 6 Mo at 3.44 Å. From it, that site's other neighbours are 3 S at 3.61 Å. One Re lies 1.09 Å along the normal from a site of Mo, with 3 S at 2.22 Å and 7 Mo at 2.27, 3.40 (×2) and 3.41 (×4) Å."}]}], "lowest_neutral_shapes_of_the_search": [{"method": "r²SCAN+rVV10, roughly, in the small cell", "above_the_lowest_eV": 0.0, "net_spin_μB": 1, "structure": "One Mo lies 1.19 Å along the normal and 0.07 Å sideways from a site of Mo, with 1 Re at 2.25 Å, 3 S at 2.27 Å and 6 Mo at 3.38 (×2), 3.44 (×2) and 3.49 (×2) Å. From it, that site's other neighbours are 3 S at 3.60 (×2) and 3.65 Å. One Re lies 1.06 Å along the normal and 0.08 Å sideways from a site of Mo, with 3 S at 2.23 Å and 7 Mo at 2.25, 3.33 (×2), 3.40 (×2) and 3.45 (×2) Å."}, {"method": "r²SCAN+rVV10, roughly, in the small cell", "above_the_lowest_eV": 0.81, "net_spin_μB": 1, "structure": "One Mo lies 1.49 Å along the normal and 0.95 Å sideways from a site of Mo, with 1 Re at 2.28 Å, 4 S at 2.28 (×2) and 2.58 (×2) Å and 4 Mo at 2.84, 2.87, 3.66 and 3.68 Å. From it, that site's other neighbours are 3 S at 3.47, 3.50 and 4.52 Å. One Re lies 0.46 Å along the normal and 0.16 Å sideways from a site of Mo, with 7 Mo at 2.28, 3.04 (×2), 3.26, 3.29 and 3.49 (×2) Å and 4 S at 2.30 (×2) and 2.35 (×2) Å."}], "the_same_neutral_atoms_as_another_defect": {"lower_by_eV": {"HSE06": 0.73, "r²SCAN+rVV10": 0.69}, "method": "HSE06", "net_spin_μB": 1, "structure": "One S lies 2.06 Å outwards and 0.26 Å sideways from a site of S, with 1 Re at 2.10 Å. From it, that site's other neighbours are 3 Mo at 3.82 and 4.26 (×2) Å. One Re lies 0.25 Å outwards and 0.78 Å sideways from a site of S, with 3 S at 2.10 and 2.42 (×2) Å and 4 Mo at 2.55 (×2), 3.01 and 3.31 Å."}, "run_times": ["r²SCAN+rVV10 single point in our DFT code (48 atoms): 16 s on 4 vCPUs (AMD EPYC).", "r²SCAN+rVV10 rough relaxations of the search, up to eight in turn, in our DFT code, 19 runs (49 atoms): 64 to 1,546 s each on 4 vCPUs (AMD EPYC 9755).", "relaxations with a learned potential, and not DFT (49 atoms): 7 s on one shared H100.", "relaxations with the learned potential PET-MAD, and not DFT (49 atoms): 125 s on 16 vCPUs (Intel Xeon).", "r²SCAN+rVV10 single point in our DFT code, 6 runs (108 to 109 atoms): 25 to 111 s each on 16 vCPUs (AMD EPYC, AMD EPYC 9755).", "r²SCAN+rVV10 relaxation in our DFT code, 12 runs (109 atoms): 100 to 331 s each on 16 vCPUs (AMD EPYC 9755, Intel Xeon 6975P-C, Intel Xeon Platinum 8375C).", "HSE06 single point in our DFT code (108 atoms): 13 s on one H200.", "HSE06 relaxation in our DFT code, 7 runs (109 atoms): 17 to 27 s each on one H100.", "r²SCAN+rVV10 search for a lower electronic state in our DFT code, 6 runs (109 atoms): 308 to 1,595 s each on 16 vCPUs (AMD EPYC 9755, Intel Xeon Platinum 8488C).", "HSE06 search for a lower electronic state in our DFT code, 5 runs (109 atoms): 30 to 56 s each on one H100.", "screened hybrid single point in our DFT code (108 atoms): 22 s on one H200.", "screened hybrid single point with a search for a lower electronic state in our DFT code, 4 runs (109 atoms): 37 to 93 s each on one H100.", "rev-vdW-DF2 single point in our DFT code (108 atoms): 21 s on 16 vCPUs (AMD EPYC).", "rev-vdW-DF2 relaxation with a search for a lower electronic state in our DFT code, 4 runs (109 atoms): 85 to 319 s each on 16 vCPUs (AMD EPYC 9755, Intel Xeon 6975P-C).", "r²SCAN+rVV10 spin–orbit single point in our DFT code (108 atoms): 10 s on one H200.", "r²SCAN+rVV10 spin–orbit single point with a search for a lower electronic state in our DFT code, 4 runs (109 atoms): 24 to 39 s each on one H100."]}